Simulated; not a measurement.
{"formula": "BaZn3In2O7", "space_group": "P6_3mc", "property": "relaxed structure and formation energy", "method": {"name": "r²SCAN", "program": "dft", "known_error": "On oxides and halides in our tests, it missed measured formation enthalpies by 0.07 eV per atom and volumes by 1% on average. Its competing phases and elements may have used any of our builds. Put on one zero, their energies agreed within 0.13 meV per atom in nine of ten, but about one magnetic run in fifty ended in another state."}, "notes": ["The hull is built from a list of measured and predicted phases of these elements, in the same method. Most of those were relaxed by a learned potential and then loosely by DFT, which in a few left the potential's cell as it was.", "A label such as In1 counts that element's sites, in the structure's order.", "The formation energy is relative to bcc Ba, hcp Zn, tetragonal In and O₂ molecules.", "Our list of phases has no other structure of this formula, so none was compared.", "The gap of an oxide of Zn, Cd, In or tetravalent Sn in r²SCAN is often half the real one."], "values": {"formation_energy_eV_per_atom": -1.898, "energy_above_hull_meV_per_atom": 28, "cohesive_energy_eV_per_atom": 4.29, "band_gap_eV": 1.55, "gap_is_direct": true, "least_direct_gap_eV": 1.55, "density_g_per_cm3": 6.2, "volume_Å3_per_atom": 13.9, "magnetic_order": "none", "dimensions_of_bonding": 3, "is_polar": true, "nearest_neighbours_Å": {"Zn–O": 1.93, "In–O": 2.04, "Ba–O": 2.85}, "neighbours": {"Ba": "12 O (3 at 2.85, 6 at 3.19 and 3 at 3.50 Å) [BaO₁₂ anticuboctahedron]", "Zn": "4 O (2 at 1.93, 1 at 1.97 and 1 at 1.99 Å) [ZnO₄ tetrahedron, angles 102 to 119°]", "In1": "4 O (3 at 2.04 and 1 at 2.07 Å) [InO₄ tetrahedron]", "In2": "6 O at 2.18 Å [InO₆ octahedron]", "O1": "3 Zn at 1.99 Å and 1 In at 2.07 Å", "O2": "1 Zn at 1.97 Å, 2 In at 2.04 and 2.18 Å and 2 Ba at 3.19 Å", "O3": "2 Zn at 1.93 Å (102° apart), 1 In at 2.18 Å and 2 Ba at 2.85 and 3.50 Å"}, "shortest_distances_of_other_pairs_Å": {"Zn–Zn": 2.99, "Zn–In": 3.17, "Ba–In": 3.55, "Ba–Zn": 3.58, "In–In": 3.72}, "lowest_mixture_of_other_formulas": [{"formula": "Ba3Zn5In2O11", "space_group": "F-43m", "share_of_atoms": 0.538, "formation_energy_eV_per_atom": -2.073, "structure_is_from": "the Materials Project"}, {"formula": "In2O3", "space_group": "Ia-3", "share_of_atoms": 0.256, "formation_energy_eV_per_atom": -1.851, "structure_is_from": "the Materials Project"}, {"formula": "ZnO", "space_group": "P6_3mc", "share_of_atoms": 0.205, "formation_energy_eV_per_atom": -1.636, "structure_is_from": "the Materials Project"}], "energy_above_that_mixture_meV_per_atom": 28}, "structure": {"cell": {"a": 6.354, "c": 10.337}, "sites": [["Ba", "2b", "1/3", "2/3", 0], ["Zn", "6c", 0.1766, 0.8234, 0.3407], ["In", "2a", 0, 0, 0.0982], ["In", "2b", "1/3", "2/3", 0.6567], ["O", "2a", 0, 0, 0.2985], ["O", "6c", 0.1744, 0.8256, 0.5313], ["O", "6c", 0.4921, 0.5079, 0.7824]], "relaxed_in": "r²SCAN", "before_relaxation": {"source": "a calculated one from the Open Quantum Materials Database", "space_group": "P6_3mc", "cell": {"a": 6.377, "c": 10.321}, "sites": [["Ba", "2b", "1/3", "2/3", 0], ["Zn", "6c", 0.1764, 0.8236, 0.3208], ["In", "2a", 0, 0, 0.0782], ["In", "2b", "1/3", "2/3", 0.6376], ["O", "2a", 0, 0, 0.2798], ["O", "6c", 0.1748, 0.8252, 0.511], ["O", "6c", 0.4967, 0.5033, 0.7533]]}}, "notes_on_the_results": {"notes": ["DFT reaches this structure both by itself and after a learned potential has taken the relaxation's first steps. No distortion of lower symmetry was looked for, except any that an order of spins or orbitals brings, so the crystal may be unstable against one.", "Through its 12 O, Ba shares faces with 4 In, edges with 9 Zn and 3 In, and corners with 12 Ba. Through its 4 O, Zn shares edges with 3 Ba, and corners with 4 Zn (Zn–O–Zn 102 to 115°) and 5 In. Through its 4 O, In1 shares edges with 3 Ba, and corners with 6 Zn and 3 In (In–O–In 124°). Through its 6 O, In2 shares faces with 4 Ba, and corners with 9 Zn and 3 In (In–O–In 124°).", "No moments survive from a start with parallel spins.", "The band gap is direct, at Γ."]}, "run_times": {"relaxation_and_ground_state": ["The learned potential PET-MAD, first guess at the structure, which DFT may not use (26 atoms): 14 s on 4 vCPUs (AMD EPYC).", "r²SCAN single point, 3 runs (26 atoms): from 14 s (48 k-points, spin-polarised) to 32 s (144 k-points) on 4 vCPUs (AMD EPYC), summing to 72 s.", "r²SCAN relaxation (26 atoms, 48 k-points, 5 steps): 11 s on 16 vCPUs (AMD EPYC).", "r²SCAN relaxation (26 atoms, 18 k-points, 6 steps): 28 s on 4 vCPUs (AMD EPYC).", "r²SCAN single point with band energies (26 atoms, 48 k-points, bands at 39 k-points): 17 s on 16 vCPUs (AMD EPYC).", "r²SCAN single point with band energies (26 atoms, 48 k-points, bands at 3 k-points): 16 s on 4 vCPUs (AMD EPYC).", "Together these used 16 vCPU-minutes."]}}